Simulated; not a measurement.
{"reaction": "[Cr(CH₃N₅)(OH)(H₂O)₄]²⁺ ⇌ [Cr(CH₃N₅)(OH)₂(H₂O)₃]⁺ + H⁺", "what": "Loss of a proton from Cr(III) with 1 × 5-aminotetrazolate, at a net charge of +2", "ligand": {"name": "5-aminotetrazolate", "as_a_neutral_molecule": "CH₃N₅", "SMILES_without_its_movable_protons,_and_with_its_donors_numbered": "Nc1[n-:1][n:2][n:3][n:4]1"}, "about": "An equilibrium in water at 25 °C and infinite dilution, of the sort that decides what wet etches, cleans and polishes dissolve and keep in solution. A complex here has one central atom, and is given in its lowest form found, with whatever number of bound waters that has. Ions and ligands are crossed to fill series, so many of these species would really precipitate, polymerise or react further, or form too slowly to be seen, and none of that is considered.", "series": ["Loss of a proton from M(III) with 1 × 5-aminotetrazolate, at a net charge of +2", "Loss of a proton from Cr(III) with 1 × L, at a net charge of +2", "Loss of a proton from Cr(III) with n × 5-aminotetrazolate, at a net charge of +3 − n", "Loss of a proton from Cr(III) with 1 × 5-aminotetrazolate, at a net charge of q"], "method": {"solvent": "There are two models of the water, both inside a continuum. The fuller one gives each solute 12 explicit outer waters, beyond any that are bound to its centre. The other has no outer waters. The continuum has no hydrogen bonds, and hydrates small or highly charged ions too weakly, so without outer waters a reaction that neutralises charge is often too favourable by many powers of ten.", "structures": "The learned potential OrbMol-v2, with a cheap continuum and corrections from DFT, searched the number of bound waters, the donors, the protons' places, the shape and the conformation. The lowest forms were then relaxed in B3LYP-D4 by PySCF, in C-PCM water with SMD's radii, with def2-SVP on H to F, def2-TZVP on heavier atoms (less the main groups' f functions), and diffuse functions on N, chalcogens and halogens. They were ranked by their free energy in ωB97M-V, the main method, less 8 kJ/mol for each bound water, which is our estimate of its gain from outer waters. The lowest was given outer waters, as were any close second and any likely form with one or two more bound waters, which may last only among outer ones. The lowest of those was then taken, by that method and the potential's vibrations, or by DFT's own where those were in doubt. It's used in every method. The model with no outer waters uses the form from which that cluster was begun, which needn't be its own lowest. Except under its clusters, a species is described below as it is with no outer waters.", "outer_waters": "The learned potential searched about 250 arrangements of the outer waters on that form, and B3LYP-D4 relaxed the whole of the likeliest cluster in which the solute keeps its protons and ligands. Its vibrations are from one-sided differences of DFT's forces, less the potential's estimate of their anharmonic error. A solute X has the chemical potential of X(H₂O)₁₂, less that of (H₂O)₁₂ at a twelfth of the liquid's concentration. One minimum so stands for the liquid's many arrangements. Bound waters may come off as it relaxes, which leaves more than 12 outer ones, and those further ones are subtracted at water's own chemical potential. The solute's conformation isn't searched again among the waters, so it may keep an inner hydrogen bond that they would really open. A free ligand, or an ion with only water's ligands, usually has the mean of two or three independent searches. Any CCSD(T) value with outer waters is ωB97M-V's, plus what CCSD(T) changes in the reaction without them, in which each proton is for this counted as H₃O⁺ less H₂O. There is none if a species has another form among the waters.", "free_energies": "All methods share the terms for nuclear motion: a rigid rotor with B3LYP-D4's unscaled harmonic vibrations, from differences of its forces, with Grimme's free-rotor entropy for modes under about 100 cm⁻¹. Small imaginary wavenumbers, which waters' nearly free turns often give, count as real. The terms include the spin's multiplicity and the symmetry number, which for a complex and its clusters is that of its donors on the nearest ideal polyhedron, halved if it's chiral and its ligand isn't. A linear complex has the whole molecule's, if that is larger. Other forms, conformers and orbital degeneracy aren't counted. Solutes are at 1 mol/L, and water is the pure liquid.", "energies": "Final energies are single points by PySCF, in the def2-TZVPD basis with density fitting, in SMD's continuum of water at 25 °C, with SMD18's radii for Br and I and at least 2 Å for each metal. Elements past Kr have def2's scalar-relativistic core potentials, and there is no other relativity, no spin–orbit coupling and no counterpoise correction. The second continuum is C-PCM, with 1.2 times the van der Waals radii (1.32 Å for H, and at least 2.4 Å for metals) and no surface tensions. The values in a vacuum are on the same structures. There most ions with two or more negative charges don't bind their last electrons, which only the basis holds in. Open shells are unrestricted. Several fillings of the centre's open shell were tried where its levels lie close.", "water": "With outer waters, a water molecule's chemical potential is the step from (H₂O)₁₂ to (H₂O)₁₃, by the means of about 16 searches of each. Without them, it's that of one molecule in the continuum, at 55.34 mol/L.", "protons": "With outer waters, the proton's chemical potential is calculated, as the step from (H₂O)₁₂ to H⁺(H₂O)₁₂. Without them it isn't calculated: its hydration free energy is −1112.5 kJ/mol, which Tissandier and colleagues derived from measurements (as given by Kelly, Cramer and Truhlar, J. Phys. Chem. B 111, 408).", "properties": "Charges, spins and Wiberg's bond orders are of ωB97M-V's orbitals in SMD, in intrinsic atomic orbitals that are built on the free atoms' Hartree–Fock orbitals. The frontier levels are that calculation's too, where the lowest empty one is often a diffuse state, and the dipole is about the centre of mass.", "tests": "Of 464 species that were searched again with twice the starts, 13 came out over 14 kJ/mol lower with outer waters, which is 2.5 powers of ten in a constant, and 13 as much higher. The largest fall was 25 kJ/mol. Of 925 searches of outer waters on ions that had several, 1 ended over 25 kJ/mol above their middle one, or the lower of two. Such a stray is left out, but wouldn't be noticed in a complex with a ligand, which nearly always has only one. In 189 reactions with no outer waters, ωB97M-V/def2-QZVPPD was 2.9 kJ/mol from the main method on average (4.2% of their free energies' mean size). In 189 reactions with no outer waters, ωB97M-V by Psi4 was 0.9 kJ/mol from the main method on average (1.3% of their free energies' mean size).", "runs": "The runs below include those on rival forms, whose warnings needn't apply to the forms that are used."}, "results": [{"model": "with 12 outer waters", "equation": "[Cr(CH₃N₅)(OH)(H₂O)₄]²⁺ ⇌ [Cr(CH₃N₅)(OH)₂(H₂O)₃]⁺ + H⁺", "known_error": "Against 183 pKa values of complexes and oxoacids that were measured, or follow from measured constants, ωB97M-V's values with 12 outer waters were 1.6 powers of ten off on average (26% of their mean size), with a mean error of −0.3. The other methods' average misses were: PBE0-D3(BJ) 2.2, r²SCAN-D4 2.6, CCSD(T) 2.1 (on 81). Between like-charged cases that differ only in the ion or the ligand, the 1548 changes were off by 55% of their measured mean size, and 90% of the 1221 of a power of ten or more had the right sign. Within one oxidation state, the 563 changes were off by 80% of their measured mean size, and 85% of the 362 of a power of ten or more had the right sign. The check of ωB97M-V, whose marks were 2 powers of ten, 50% and 85%, was missed. For the 27 with this case's charges, the mean error was −0.4, with a standard deviation of 1.6. For the 7 with this ion, the mean error was −0.6, with a standard deviation of 1.5. Too few have this ligand to give an error for those.", "scatter": "Independent searches of one solute's outer waters scatter by about 6 kJ/mol, which here is a standard deviation of about 1.4 in the value.", "pKa": {"ωB97M-V": 6.2, "PBE0-D3(BJ)": 5.9, "r²SCAN-D4": 4.3}, "agreement": "The 3 methods agree in sign, and span 1.9, or 31% of ωB97M-V's value. They share the structures and the model of the water, whose errors aren't in that spread."}, {"model": "with no outer waters", "equation": "[Cr(CH₃N₅)(OH)(H₂O)₄]²⁺ ⇌ [Cr(CH₃N₅)(OH)₂(H₂O)₃]⁺ + H⁺", "known_error": "Against 184 pKa values of complexes and oxoacids that were measured, or follow from measured constants, ωB97M-V's values with no outer waters were 3.7 powers of ten off on average (61% of their mean size), with a mean error of −1.6. The other methods' average misses were: PBE0-D3(BJ) 3.7, r²SCAN-D4 3.6, LC-ωPBE-D3(BJ) 3.8, CCSD(T) 4.3 (on 98). Between like-charged cases that differ only in the ion or the ligand, the 1583 changes were off by 91% of their measured mean size, and 87% of the 1256 of a power of ten or more had the right sign. Within one oxidation state, the 564 changes were off by 118% of their measured mean size, and 85% of the 363 of a power of ten or more had the right sign. The check of ωB97M-V, whose marks were 2 powers of ten, 50% and 85%, was missed. For the 27 with this case's charges, the mean error was −3.1, with a standard deviation of 2.6. For the 7 with this ion, the mean error was −4.5, with a standard deviation of 3.0. Too few have this ligand to give an error for those.", "pKa": {"ωB97M-V": 0.6, "PBE0-D3(BJ)": 3.1, "r²SCAN-D4": 1.3, "LC-ωPBE-D3(BJ)": 3.5}, "agreement": "The 4 methods agree in sign, and span 2.9. They share the structures and the model of the water, whose errors aren't in that spread.", "in_another_continuum": {"ωB97M-V in C-PCM": -2.0}}], "free_energy's_parts_kJ_per_mol": {"ωB97M-V energy in a vacuum": 633.3, "ωB97M-V SMD solvation": 535.8, "the protons' cited hydration": -1112.5, "B3LYP-D4 nuclear motion, with spin and symmetry": -53.0, "total with no outer waters": 3.6, "ωB97M-V change to the model with outer waters": 31.6, "total with 12 outer waters": 35.1}, "species": [{"species": "[Cr(CH₃N₅)(OH)(H₂O)₄]²⁺", "spin": "quartet", "spins_tried": ["quartet"], "ωB97M-V_⟨S²⟩": 3.767, "coordination_number": 6, "shape": "octahedral", "opposite_each_other": ["H₂O and H₂O", "H₂O and OH", "H₂O and ring N (like atom 1) of CH₃N₅"], "bonds_to_the_centre": [{"donor": "ring N (like atom 1) of CH₃N₅", "B3LYP-D4_lengths_Å": [2.043], "ωB97M-V_bond_orders": [0.41]}, {"donor": "OH", "B3LYP-D4_lengths_Å": [1.864], "ωB97M-V_bond_orders": [0.67]}, {"donor": "H₂O", "B3LYP-D4_lengths_Å": [2.024, 2.027, 2.043, 2.07], "ωB97M-V_bond_orders": [0.33, 0.33, 0.3, 0.27]}], "ωB97M-V_charges_e": {"Cr": 1.53, "CH₃N₅": 0.25, "H₂O, on average": 0.18, "OH": -0.51}, "ωB97M-V_spin_on_the_centre": 2.92, "the_ligands'_movable_protons_are_on": {"ring N (like atom 1)": 1}, "most_positive_proton": {"on": "O", "ωB97M-V_charge_e": 0.448, "B3LYP-D4_bond_length_Å": 0.973}, "ωB97M-V_levels_eV": {"highest filled": -9.727, "lowest empty": 0.177}, "ωB97M-V_dipole_D": 11.0, "ωB97M-V_SMD_solvation_energy_kJ_per_mol": -889.3, "B3LYP-D4_zero_point_energy_kJ_per_mol": 472.6, "symmetry_number": 1, "searched": {"relaxations by the learned potential": 660, "constitutions ranked by DFT": 57, "forms that DFT began to relax": 14}, "B3LYP-D4_harmonic_wavenumbers_cm⁻¹": "26 66 75 105 124 131 154 161 168 177 180 188 195 228 229 243 248 280 296 328 373 390 412 424 450 469 481 509 540 580 593 636 687 692 720 723 731 754 772 786 1046 1070 1081 1141 1193 1354 1471 1494 1530 1566 1575 1579 1595 1708 3339 3574 3619 3639 3719 3720 3724 3776 3782 3794 3797 3800", "B3LYP-D4_atoms_Å": "Cr 0.000 0.000 0.000; N 2.757 1.799 1.250; C 1.672 1.682 2.001; N 0.537 1.029 1.681; N -0.319 1.168 2.722; N 0.212 1.855 3.650; N 1.453 2.190 3.234; H 2.753 1.279 0.363; H 3.587 2.264 1.604; O -1.901 -0.059 0.816; O -0.746 -1.054 -1.583; O 0.423 -1.754 0.924; O 1.735 0.099 -0.674; O -0.538 1.732 -0.900; H 2.078 2.746 3.820; H -2.389 -0.898 0.767; H -1.916 0.229 1.752; H -0.212 -1.808 -1.889; H -0.969 -0.540 -2.379; H 1.165 -2.260 0.552; H -0.309 -2.382 1.055; H 1.784 0.118 -1.643; H -0.005 2.015 -1.663; H -1.472 1.829 -1.153", "its_clusters_with_outer_waters": [{"hydrogen_bonds_given_to_the_outer_waters": 9, "hydrogen_bonds_taken_from_them": 2, "ωB97M-V_charge_on_them_e": 0.62, "B3LYP-D4_bonds_to_the_centre_Å": {"ring N (like atom 1) of CH₃N₅": [2.054], "OH": [1.908], "H₂O": [2.008, 2.02, 2.033, 2.052]}, "ωB97M-V_chemical_potential_less_that_with_no_outer_waters_kJ_per_mol": -50.4}], "the_first_cluster's_B3LYP-D4_atoms_Å": "Cr 0.000 0.000 0.000; N 2.399 1.733 1.922; C 1.172 1.581 2.410; N 0.137 0.957 1.812; N -0.924 1.047 2.649; N -0.603 1.685 3.706; N 0.696 2.032 3.590; H 2.598 1.195 1.070; H 3.143 2.133 2.506; O -2.030 0.092 0.286; O -0.366 -0.970 -1.748; O 0.072 -1.768 0.974; O 1.898 -0.035 -0.196; O -0.087 1.778 -0.928; H 1.213 2.559 4.342; H -2.561 -0.631 -0.138; H -2.296 0.186 1.218; H 0.356 -1.593 -2.041; H -0.584 -0.383 -2.541; H 0.892 -2.286 0.791; H -0.708 -2.398 0.943; H 2.193 0.216 -1.086; H 0.537 1.859 -1.701; H -0.990 2.001 -1.289; O -0.980 0.596 -3.781; H -1.625 1.175 -3.317; H -0.151 1.123 -3.776; O -2.016 -3.393 0.951; H -1.782 -4.313 0.751; H -2.486 -3.062 0.152; O 1.419 1.852 -3.142; H 2.082 1.115 -3.217; H 1.854 2.652 -3.472; O 4.380 2.926 3.701; H 5.086 2.356 4.040; H 4.831 3.746 3.379; O -2.454 2.244 -2.076; H -3.202 1.894 -1.569; H -2.693 3.173 -2.324; O 3.067 -0.281 -3.331; H 2.622 -1.118 -3.061; H 3.893 -0.256 -2.825; O -3.083 4.800 -2.778; H -2.449 5.450 -2.436; H -3.070 4.930 -3.740; O 1.687 -2.526 -2.464; H 2.084 -2.776 -1.595; H 1.579 -3.346 -2.970; O 2.521 -2.563 0.113; H 3.326 -2.795 0.598; H 2.496 -1.562 0.035; O 5.482 5.259 2.788; H 5.951 5.169 1.943; H 6.136 5.653 3.387; O -2.929 -1.953 -1.179; H -3.648 -1.958 -1.828; H -2.096 -1.800 -1.673; O 2.258 3.410 5.350; H 2.389 2.993 6.216; H 3.103 3.259 4.854"}, {"species": "[Cr(CH₃N₅)(OH)₂(H₂O)₃]⁺", "spin": "quartet", "spins_tried": ["quartet"], "ωB97M-V_⟨S²⟩": 3.769, "coordination_number": 6, "shape": "octahedral", "opposite_each_other": ["H₂O and OH", "H₂O and OH", "H₂O and ring N (like atom 1) of CH₃N₅"], "bonds_to_the_centre": [{"donor": "ring N (like atom 1) of CH₃N₅", "B3LYP-D4_lengths_Å": [2.058], "ωB97M-V_bond_orders": [0.38]}, {"donor": "OH", "B3LYP-D4_lengths_Å": [1.881, 1.895], "ωB97M-V_bond_orders": [0.64, 0.6]}, {"donor": "H₂O", "B3LYP-D4_lengths_Å": [2.08, 2.108, 2.11], "ωB97M-V_bond_orders": [0.27, 0.24, 0.23]}], "ωB97M-V_charges_e": {"Cr": 1.49, "CH₃N₅": 0.22, "OH, on average": -0.57, "H₂O, on average": 0.14}, "ωB97M-V_spin_on_the_centre": 2.9, "the_ligands'_movable_protons_are_on": {"ring N (like atom 1)": 1}, "most_positive_proton": {"on": "O", "ωB97M-V_charge_e": 0.439, "B3LYP-D4_bond_length_Å": 0.972}, "ωB97M-V_levels_eV": {"highest filled": -9.504, "lowest empty": 0.527}, "ωB97M-V_dipole_D": 9.27, "ωB97M-V_SMD_solvation_energy_kJ_per_mol": -353.5, "B3LYP-D4_zero_point_energy_kJ_per_mol": 438.1, "symmetry_number": 1, "searched": {"relaxations by the learned potential": 220, "constitutions ranked by DFT": 26, "forms that DFT began to relax": 9}, "other_forms": [{"form": "[Cr(CH₂N₅)(OH)(H₂O)₄]⁺", "spin": "quartet", "shape": "octahedral", "donors": {"ring N (like atom 1) of CH₂N₅": 1, "H₂O": 4, "OH": 1}, "free_energy_above_it_with_no_outer_waters_kJ_per_mol": {"ωB97M-V": 9.9, "PBE0-D3(BJ)": 12.6, "r²SCAN-D4": 17.6, "LC-ωPBE-D3(BJ)": 14.6}}], "B3LYP-D4_harmonic_wavenumbers_cm⁻¹": "15 42 58 118 128 130 153 160 173 177 189 200 222 237 242 251 260 278 296 330 338 352 373 442 448 492 542 567 568 581 655 665 682 703 722 738 754 771 800 1048 1070 1082 1141 1196 1353 1462 1492 1524 1576 1578 1587 1706 3261 3579 3628 3641 3730 3739 3786 3791 3797 3805 3816", "B3LYP-D4_atoms_Å": "Cr 0.000 0.000 0.000; N 0.095 -3.030 -1.768; C 0.752 -2.954 -0.619; N 0.830 -1.875 0.182; N 1.599 -2.213 1.241; N 1.996 -3.419 1.146; N 1.483 -3.911 -0.005; H 0.061 -3.894 -2.299; H -0.432 -2.182 -2.035; O -0.897 -0.456 -1.606; O -1.421 -0.372 1.174; O -0.584 1.995 -0.049; O 1.174 0.523 1.671; O 1.641 0.562 -1.202; H 1.666 -4.870 -0.301; H -1.861 -0.452 -1.508; H -2.039 -1.033 0.828; H -0.549 2.423 -0.922; H -1.488 2.135 0.280; H 1.854 1.202 1.525; H 1.645 -0.264 2.010; H 1.410 0.834 -2.106; H 2.230 1.253 -0.856", "forms_compared_with_outer_waters": {"about": "Each is from its own search, and as DFT left it. Their free energies are by ωB97M-V and the learned potential's vibrations, and are unsure by about 10 kJ/mol. ", "forms": [{"form": "[Cr(CH₃N₅)(OH)₂(H₂O)₃]⁺", "spin": "quartet", "shape": "octahedral", "donors": {"ring N (like atom 1) of CH₃N₅": 1, "OH": 2, "H₂O": 3}, "the_ligands'_movable_protons_are_on": {"ring N (like atom 1)": 1}, "free_energy_kJ_per_mol": 0}, {"form": "[Cr(CH₂N₅)(OH)(H₂O)₄]⁺", "spin": "quartet", "shape": "octahedral", "donors": {"ring N (like atom 1) of CH₂N₅": 1, "H₂O": 4, "OH": 1}, "free_energy_kJ_per_mol": 7}]}, "its_clusters_with_outer_waters": [{"hydrogen_bonds_given_to_the_outer_waters": 8, "hydrogen_bonds_taken_from_them": 6, "ωB97M-V_charge_on_them_e": 0.17, "B3LYP-D4_bonds_to_the_centre_Å": {"ring N (like atom 1) of CH₃N₅": [2.085], "OH": [1.924, 1.928], "H₂O": [2.044, 2.046, 2.067]}, "ωB97M-V_chemical_potential_less_that_with_no_outer_waters_kJ_per_mol": -25.9}], "the_first_cluster's_B3LYP-D4_atoms_Å": "Cr 0.000 0.000 0.000; N 1.417 -2.901 -1.285; C 1.498 -2.709 0.044; N 1.109 -1.614 0.716; N 1.382 -1.841 2.020; N 1.913 -2.992 2.176; N 2.013 -3.552 0.958; H 1.490 -3.865 -1.602; H 0.671 -2.313 -1.709; O -0.397 -0.925 -1.644; O -1.532 -0.665 0.956; O -1.133 1.555 -0.691; O 0.563 1.174 1.579; O 1.719 0.693 -0.915; H 2.225 -4.571 0.823; H -1.335 -1.152 -1.728; H -2.329 -0.590 0.399; H -0.766 2.057 -1.468; H -1.381 2.230 0.002; H 1.328 1.780 1.447; H 0.548 0.855 2.517; H 1.618 0.795 -1.889; H 2.100 1.527 -0.543; O -3.523 0.113 -1.091; H -2.777 0.750 -1.082; H -4.282 0.613 -0.755; O -0.687 -5.401 -0.127; H -0.775 -5.131 -1.054; H -0.936 -4.598 0.396; O 0.424 4.483 -0.316; H 0.277 4.040 -1.175; H -0.298 4.160 0.257; O 1.873 -6.212 0.453; H 2.302 -6.562 -0.343; H 0.938 -6.020 0.187; O -0.022 2.902 -2.733; H 0.433 2.145 -3.166; H -0.636 3.252 -3.395; O 0.960 0.409 -3.525; H 0.335 -0.138 -2.972; H 1.729 -0.185 -3.673; O 0.436 -0.017 3.971; H 1.104 0.223 4.631; H 0.820 -0.776 3.471; O -2.220 1.101 2.878; H -1.527 0.984 3.548; H -1.977 0.426 2.182; O -1.765 3.263 1.259; H -1.933 2.554 1.938; H -2.613 3.718 1.143; O 3.102 -1.399 -3.339; H 2.715 -1.928 -2.613; H 3.297 -2.044 -4.036; O -1.465 -3.303 1.473; H -2.357 -3.509 1.787; H -1.481 -2.325 1.268; O 2.393 2.849 0.527; H 1.774 3.575 0.248; H 3.240 3.256 0.758"}], "run_times": ["a search by a learned potential (OrbMol-v2, with a cheap continuum), with single points by B3LYP-D4 in C-PCM water in PySCF (24 atoms): 325 s on 16 vCPUs (Intel Xeon).", "relaxation of the likeliest forms by B3LYP-D4 in C-PCM water, in PySCF, 3 runs (23 to 24 atoms): 672 to 1,350 s each on 16 vCPUs (AMD EPYC).", "a search by a learned potential (OrbMol-v2, with a cheap continuum), with single points and forces by B3LYP-D4 in C-PCM water in PySCF, 3 runs (23 to 27 atoms): 610 to 953 s each on 16 vCPUs (AMD EPYC).", "a search by a learned potential (OrbMol-v2, with a cheap continuum), with single points by B3LYP-D4 in C-PCM water in PySCF (3 atoms): 18 s on 8 vCPUs (AMD EPYC).", "relaxation of the likeliest forms by B3LYP-D4 in C-PCM water, in PySCF (3 atoms): 17 s on 4 vCPUs (AMD EPYC).", "vibrations by B3LYP-D4 in C-PCM water, in PySCF (3 atoms): 5 s on 4 vCPUs (AMD EPYC).", "def2-TZVPD single points in PySCF, in four functionals in SMD water, and in ωB97M-V also in C-PCM and a vacuum, 13 runs (3 to 24 atoms): 11 to 1,929 s each on 4 vCPUs (AMD EPYC).", "vibrations by B3LYP-D4 in C-PCM water, in PySCF, 3 runs (23 to 24 atoms): 922 to 1,109 s each on 16 vCPUs (AMD EPYC, Intel Xeon).", "a search of outer waters by a learned potential (OrbMol-v2, with a cheap continuum), 3 runs (59 to 60 atoms): 1,323 to 1,587 s each on 32 vCPUs (AMD EPYC, Intel Xeon).", "relaxation with outer waters by B3LYP-D4 in C-PCM water, in PySCF, 3 runs (59 to 60 atoms): 871 to 2,251 s each on 32 vCPUs (AMD EPYC, Intel Xeon).", "vibrations with outer waters by B3LYP-D4 in C-PCM water, in PySCF, 10 runs (59 to 60 atoms): 1,738 to 2,885 s each on 32 vCPUs (AMD EPYC, Intel Xeon).", "def2-TZVPD single points in PySCF, in three functionals in SMD water, 3 runs (59 to 60 atoms): 1,040 to 1,663 s each on 32 vCPUs (AMD EPYC, Intel Xeon)."]}